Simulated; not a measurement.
{"formula": "BaIn4F12", "space_group": "Im-3m", "property": "electric field gradients and quadrupole couplings", "method": {"name": "r²SCAN", "program": "dft", "known_error": "In our tests on 74 crystals, 83 quadrupole couplings of various elements lay typically 10% from the measured ones, and within 25% four times in five, though small ones can be far off."}, "notes": ["The gradients are for atoms at rest. Vzz is the tensor's principal value of largest size. A coupling is the size of eQVzz/h, for the isotope's tabulated quadrupole moment Q (Stone, IAEA, INDC(NDS)-0833, 2021).", "Spin–orbit coupling is left out, which can move the gradients at and beside In. In our tests it moved some heavy elements' by next to nothing, and Bi's in Bi₂Se₃ by over half."], "caution": "Some of these results are doubtful; see the notes after them.", "values": {"sites": {"Ba": {"Vzz_1e21_V_per_m2": 0.0}, "In": {"Vzz_1e21_V_per_m2": -5.85, "asymmetry": 0.0, "Vzz_axis": "along ⟨111⟩", "isotope": "115In", "quadrupole_coupling_size_MHz": 109, "highest_NQR_line_MHz": 18.2}, "F": {"Vzz_1e21_V_per_m2": 12.0, "asymmetry": 0.21}}}, "structure": {"cell": {"a": 8.636}, "sites": [["Ba", "2a", 0, 0, 0], ["In", "8c", 0.25, 0.25, 0.25], ["F", "24h", 0, 0.2329, 0.2329]], "relaxed_in": "r²SCAN", "starting_structure": "a calculated one from the Alexandria database"}, "ground_state": {"method": "r²SCAN", "program": "dft", "energy_above_hull_meV_per_atom": 141, "magnetic_order": "none"}, "notes_on_the_results": {"notes": ["Among the atoms of In, Vzz lies along 4 different directions.", "By Löwdin's projections, In's p orbital along the axis of Vzz holds 0.34 electrons, and the two across it 0.28 each on average. These counts move charge from anions to cations, so they compare only between sites with like neighbours, and to about 0.03 electron. In our tests an imbalance of under 0.2 electron followed the gradient poorly.", "At F, a coarser mesh of k-points may change the gradient by up to a quarter, or by 0.04 × 10²¹ V/m² where it is small.", "The remaining notes are on the crystal's structure and ground state.", "The crystal's relaxation began in space group Im-3 with 17 atoms in the primitive cell, and ended within 0.03 Å of the higher symmetry of space group Im-3m.", "The ground state's Fermi level lies about 2.1 eV above a gap of about 3.9 eV, with 2 electrons between them for every 17 atoms.", "In our runs, under 1% of the halogen-rich crystals that began from a measured structure were metals without moments. So the real crystal may distort, split its valences or take moments, and have a gap, though HSE06 seldom opened one in such a metal's own structure."]}, "run_times": {"this_property": ["r²SCAN single point with electric field gradients (17 atoms, 9×9×9 k-mesh): 8 s on 16 vCPUs (AMD EPYC).", "r²SCAN single point with electric field gradients (17 atoms, 256 k-points): 17 s on 4 vCPUs (AMD EPYC).", "r²SCAN single point (17 atoms, 9×9×9 k-mesh): 12 s on 16 vCPUs (AMD EPYC).", "Together these used 6.5 vCPU-minutes."]}}